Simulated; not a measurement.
{"formula": "V5P3", "space_group": "P6_3/mcm", "property": "electron–phonon coupling and superconductivity", "method": {"name": "An attempt at harmonic phonons and their coupling to the electrons by linear response in r²SCAN, without spin–orbit coupling, and then at the isotropic Eliashberg equations, with an assumed μ* of 0.13, the conventional value (arXiv:cond-mat/9604124), which we take at the phonons' root mean square energy", "program": "dft", "known_error": "In our tests on 39 superconductors it gave 0.3 to 5.5 times the measured transition temperature, and typically 1.3 times, on 20 its λ was typically 1.5 times the value inferred from experiment, and a few metals that hardly superconduct, or don't, got transitions of up to 12 K."}, "notes": ["Spin fluctuations are left out, and if they are strong here they would lower the transition, or remove it.", "In our test, V and two compounds of Ni got three to five times their measured transitions, and other crystals that are rich in V, Cr or Ni may too."], "caution": "Some of these results are doubtful; see the notes after them.", "values": {"electron_phonon_coupling_lambda": null, "superconducting_temperature_K": null}, "structure": {"cell": {"a": 6.923, "c": 4.787}, "sites": [["V", "4d", "1/3", "2/3", 0], ["V", "6g", 0.2552, 0, 0.25], ["P", "6g", 0.6139, 0, 0.25]], "relaxed_in": "r²SCAN", "starting_structure": "a calculated one from the Materials Project"}, "ground_state": {"method": "r²SCAN", "program": "dft", "energy_above_hull_meV_per_atom": 63, "magnetic_order": "ferrimagnetic", "kind_of_order_is_decided_in_this_method": false}, "notes_on_the_results": {"notes": ["No value is given. The ground state has moments, which a run in PBEsol didn't keep, and this calculation is of the crystal without them.", "The run's numbers follow all the same. They may be far off.", "The DFT code relaxed the crystal again in r²SCAN, where its volume is 0.5% smaller. Linear response gave its harmonic phonons and their coupling to the electrons, on a mesh that stands for a supercell 14 Å wide. The electrons' smearing of 0.4 eV, with which the phonons were calculated, can hide a weak charge-density wave. For the sums over the Fermi surface, the phonons and their coupling were interpolated onto a much denser mesh.", "Coupling: λ = 0.75, with 0.87 states per eV per atom at r²SCAN's Fermi level. The density of states is averaged over much less than 0.1 eV, and a mean over that range differs from it. The phonons that couple have a logarithmic mean of 24.3 meV and a root mean square of 27.8 meV, so λ⟨ω²⟩ = 585 meV². That product goes inversely as the mass of the atoms that move, so it weighs light atoms most, and compares the strength of scattering only between crystals of like masses. The highest phonon is 59.8 meV.", "Phonons under 23.4 meV give half of λ. By wavevector, the 45% of the zone that couples most strongly gives half. The three lowest of the 48 branches give 13%. By the atoms that move, V gives 0.57 and P gives 0.18.", "Transition: the isotropic Eliashberg equations give 8.7 K with an assumed repulsion of μ* = 0.13 at the phonons' root mean square energy, 11.4 K with 0.10 and 6.4 K with 0.16. McMillan's formula gives 9.2 K, and Allen and Dynes's 9.6 K.", "The anisotropic equations, which let the gap vary over the Fermi surface as it can in a clean crystal, and follow the density of states away from the Fermi level, give 8.7 K. At a quarter of that temperature, the middle 90% of the states at the Fermi level have gaps of 1.21 to 1.51 meV, a spread of 22% of their mean.", "The coupling makes the electrons 1 + λ = 1.75 times as heavy, and with that their heat capacity over the temperature is γ = 28.82 mJ/(mol K²) per formula unit. The bands alone give a plasma energy of E = 2.7 eV and a Fermi speed of v = 0.20 × 10⁶ m/s, in the mean over directions. Without defects, the London penetration depth is then ħc√(1 + λ)/E = 95 nm. Mitrović's fit gives a superconducting gap of Δ = 1.37 meV for the isotropic transition, and so a coherence length of ħv/(πΔ(1 + λ)) = 17.6 nm.", "With an eighth of the points on the mesh for the Fermi surface, λ comes out 3% lower, and the transition 0.5 K lower. The density of states on the mesh for the Fermi surface is 5% above the converged one, so λ is probably about as much too high. The figure that is given for the states at the Fermi level is the converged one, and not the mesh's. The phonons' own mesh wasn't refined. At q = (0, 0, 0.5) and q = (0.5, 0, 0.5) in the reciprocal axes of the cell that is given, where a distortion would double the primitive cell, the phonons are merely interpolated, so an instability there could be missed.", "The remaining notes are on the crystal's structure and ground state.", "The magnetic order is undecided, since the lowest states are too close to rank with confidence. DFT often gives a metal weak moments that the real one lacks, so this one's may not be real."]}, "run_times": {"this_property": ["r²SCAN single point, 2 runs (16 atoms): 5 s (80 k-points) and 14 s (539 k-points) on 4 vCPUs (Intel Xeon 6975P-C).", "r²SCAN relaxation (16 atoms, 288 k-points, 7 steps): 49 s on 4 vCPUs (AMD EPYC 7R43).", "r²SCAN DFPT electron–phonon coupling with its ground state, Boltzmann resistivity and Eliashberg equations (16 atoms, 96 k-points, 12-point q-mesh, 2,592-point fine k- and q-mesh): 2.3 h on 60 vCPUs (AMD EPYC).", "Together these used 135 vCPU-hours."]}}